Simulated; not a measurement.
{"formula": "Ca2Rh2Zn", "space_group": "C2/c", "property": "plasma frequency and Fermi velocity", "method": {"name": "r²SCAN", "program": "The DFT code and BoltzTraP2 26.3.1", "known_error": "In our tests on 28 metals, its plasma frequencies missed the measured ones by 13% in the median and were mostly too high, most of all in the magnets Fe and FeSn, at 1.7 and 2.6 times the measured."}, "notes": ["BoltzTraP2 interpolated the bands from 2108 irreducible k-points. The sums over the Fermi surface are at 300 K, without spin–orbit coupling. The plasma frequency is Drude's, unscreened. All electrons are taken to have one mean free path λ, which isn't calculated. Correlations that make electrons heavier are left out."], "values": {"plasma_frequency_eV": 2.77, "rms_fermi_velocity_1e5_m_per_s": 3.55, "resistivity_times_mean_free_path_1e-16_ohm_m2": 24.8, "lowest_plasma_frequency_eV": 2.41, "highest_plasma_frequency_eV": 3.22, "resistivity_times_mean_free_path_along_best_axis_1e-16_ohm_m2": 20.5, "resistivity_times_mean_free_path_along_worst_axis_1e-16_ohm_m2": 29.8}, "structure": {"cell": {"a": 9.777, "b": 5.556, "c": 7.692, "beta": 103.45}, "sites": [["Ca", "8f", 0.1478, 0.1407, 0.1467], ["Rh", "8f", 0.133, 0.3573, 0.5076], ["Zn", "4e", 0, 0.6131, 0.25]], "relaxed_in": "r²SCAN", "starting_structure": "a calculated one, made by putting other elements into a structure from the Materials Project or the Crystallography Open Database and relaxing it with the learned potential PET-OMat"}, "ground_state": {"method": "r²SCAN", "program": "dft", "energy_above_hull_meV_per_atom": 26, "magnetic_order": "none"}, "notes_on_the_results": {"notes": ["The plasma frequency is 3.22 eV at 8° from a, 2.62 along b and 2.41 at 8° from the normal to the ab plane, with a root mean square of 2.77. On their own k-mesh, these sums have 0.48 states per eV and atom at the Fermi level.", "The resistivity times λ is 20.5 × 10⁻¹⁶ Ω m² at 14° from a, 26.0 along b and 29.8 at 14° from the normal to the ab plane, with a harmonic mean of 24.8.", "The remaining notes are on the crystal's structure and ground state.", "The crystal lies 26 meV per atom above another structure of this formula, one from OQMD in space group Immm."]}, "run_times": {"this_property": ["r²SCAN single point with band energies, 8 runs (10 atoms, 200 k-points): from 10 s (bands at 113 k-points) to 26 s (bands at 1,054 k-points) on 16 vCPUs, summing to 2.5 min.", "BoltzTraP2, band interpolation and Boltzmann transport, 4 runs (10 atoms, 8 bands): from 3 s (113 irreducible k-points) to 19 s (2,108 irreducible k-points) on 4 vCPUs (Intel Xeon), summing to 32 s.", "Together these used 42 vCPU-minutes."]}}